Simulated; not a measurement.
{"material": "amorphous SiO₂/largely crystalline HfO₂ with an oxide layer of 75% Nb and 25% Zr", "family": "dipole layers between amorphous silica and largely crystalline hafnia", "design": {"dopant": "Nb", "codopant": "Zr", "share": 25}, "added_cations_1e14_per_cm2": {"Nb": 5.44, "Zr": 1.81}, "method": "Learned potentials made this structure. NEP89 quenched the two films, and PET-MAD relaxed them, and then, with every mass set to 25 u, melted the middle of the stack at 5000 K, held it at 3200 K for 4.5 ps, cooled it to 1400 K in 9 ps and then to 100 K, and relaxed it. r²SCAN at 500 eV (PAW, Γ point, dipole correction) then relaxed it for up to 12 steps, towards 0.12 eV/Å. Atoms tagged 0 stayed where the potentials put them, and those tagged 2 moved as one body. The undoped stacks' and crystalline oxides' values were calculated beforehand in the DFT code, with the same PAW files. A threshold shift is the vacuum step of a blank, which is the same stack with a layer of HfO₂, less this stack's.", "check_against_measurements": "This method missed its check: for six elements, differences between mean shifts were 0.32 V off, where 0.25 was allowed and predicting no change gives 0.44. That supports a large change's direction, and not its size. The other quantities are unchecked. No measured shift was compared for Nb. No measured shift was compared for Zr.", "limits": "There is no silicon channel, gate metal or fixed charge, and the layer was put at the interface by hand. The potentials have no explicit long-range electrostatics. PET-MAD's energies favour large dipoles more than r²SCAN's do, so it probably exaggerates differences between layers. The slab's free faces can set its gap. The melt's height is fixed by an assumed volume for each oxide, which the added thickness mostly repeats.", "note": "This is one small glass. Its step scatters from glass to glass by 0.6 to 1.2 V, depending on the layer, so only the mean of many is a prediction. A state's shares are as the DFT code divides it among the atoms, and another division would give other shares.", "zero_of_the_shifts": "The blank only adds HfO₂ to HfO₂, which should shift nothing, yet its vacuum step lies 0.26 ± 0.05 V from that of the stack with no layer, for an unknown cause. So the zero of these shifts is unsure by about that much, and those from the blank were mostly more negative than the measured ones. This layer's mean shift is negative from the blank and positive from the stack with no layer, so the calculation doesn't show which way it moves a threshold.", "threshold_shift_of_all_cells_V": {"mean": -0.156, "standard_error": 0.06, "cells": 126, "mean_from_the_stack_with_no_layer": 0.112}, "r2SCAN": {"vacuum_step_hafnia_less_silica_eV": -1.292, "slab_gap_eV": 3.329, "highest_filled_state_shares": {"O": 0.94, "Si": 0.0, "Hf": 0.05, "Zr": 0.0, "Nb": 0.01}, "lowest_empty_state_shares": {"O": 0.3, "Si": 0.0, "Hf": 0.04, "Zr": 0.02, "Nb": 0.64}, "threshold_shift_V": -0.169, "largest_force_left_eV_per_angstrom": 0.048, "dopants": {"Nb": {"effective_coordination_number": 5.18, "oxygen_bond_angstrom": 1.94, "share_of_its_oxygens_on_Si": 0.08, "share_of_its_oxygens_on_Hf": 0.68}, "Zr": {"effective_coordination_number": 4.78, "oxygen_bond_angstrom": 2.026, "share_of_its_oxygens_on_Si": 0.22, "share_of_its_oxygens_on_Hf": 0.44}}, "Si_O_Si_bridges": 46, "oxygens_on_one_Si": 4, "O_O_bonds": 0}, "structure_from_the_learned_potentials": {"cell_angstrom": [10.5, 10.5, 30.0], "elements": "O Si O O O O O O O O O O O Si Si Si O O Si Si O O O O Si Si O Si Si O Si O Si O O O O Si O Si Si O O O Si O O O O O Si O O O O O O O Si O Si O Si O O Si Si Si Si O O O Hf O O Hf Hf O O O O O O O O O O O O Hf O O O Hf O Hf O O O O O O Hf O Hf O O Hf Hf Hf O O Hf O O O Hf Hf O O O O Hf O Hf Hf O Hf O Hf O Hf O O Hf Hf O O O Hf O O O Hf O Zr O O O O O O O O O O Nb O Nb O O Zr Nb Nb O O O O O Nb Nb", "tags": "011001110001000011001101111100011001001110000010100101100001111000110011111211222221112122211112112122211122112122221122112121221122211222111212111111111111111111111111111", "positions_angstrom": [[9.02, 7.674, 6.28], [8.126, 7.927, 12.255], [3.358, 7.582, 10.931], [6.569, 7.898, 8.89], [5.704, 0.952, 7.931], [2.794, 9.232, 13.047], [7.472, 6.474, 12.535], [2.592, 1.756, 9.937], [7.184, 9.766, 6.342], [5.627, 4.313, 5.714], [6.888, 3.154, 7.598], [1.305, 3.2, 11.712], [9.786, 10.264, 6.239], [10.114, 6.482, 6.618], [3.222, 9.884, 6.56], [6.782, 3.162, 5.97], [9.576, 7.91, 12.968], [8.007, 4.428, 15.706], [4.653, 4.762, 6.979], [9.652, 3.538, 6.254], [5.705, 6.041, 10.642], [0.84, 7.513, 11.047], [3.261, 10.345, 8.112], [5.849, 2.632, 9.964], [6.163, 5.577, 12.146], [2.088, 6.878, 10.177], [2.204, 9.819, 10.408], [0.381, 7.037, 12.556], [9.175, 4.836, 8.876], [6.327, 1.685, 5.48], [5.993, 0.391, 6.407], [7.04, 10.184, 10.214], [3.26, 9.12, 11.455], [0.166, 2.249, 6.113], [3.303, 5.57, 6.555], [0.089, 5.444, 12.424], [5.41, 5.811, 7.945], [2.508, 6.942, 6.972], [4.748, 9.748, 11.409], [5.649, 2.691, 11.564], [7.698, 8.874, 9.528], [2.224, 7.022, 8.564], [3.272, 8.268, 6.479], [9.987, 6.098, 8.21], [8.67, 9.215, 6.77], [1.891, 0.118, 5.938], [8.447, 8.03, 10.671], [4.352, 3.371, 7.816], [6.203, 1.274, 12.171], [10.084, 5.055, 5.807], [0.534, 0.724, 6.642], [9.891, 4.34, 10.223], [1.067, 7.062, 6.26], [2.418, 1.149, 12.598], [6.505, 3.96, 12.108], [8.748, 9.251, 8.392], [8.274, 3.358, 5.398], [9.363, 3.619, 7.837], [5.638, 2.512, 8.404], [4.061, 2.947, 11.798], [6.273, 10.232, 11.649], [5.263, 5.701, 13.492], [0.662, 4.566, 11.192], [4.597, 10.316, 5.84], [0.81, 0.624, 8.271], [6.348, 6.304, 9.145], [2.608, 2.282, 11.486], [2.332, 0.141, 13.84], [2.168, 0.381, 9.161], [7.698, 5.417, 9.14], [7.118, 9.188, 12.615], [1.924, 5.288, 10.439], [2.608, 9.747, 17.82], [1.923, 9.851, 19.664], [2.543, 6.11, 16.203], [1.961, 0.764, 24.169], [2.006, 0.972, 20.82], [0.743, 6.086, 20.341], [3.71, 7.163, 24.601], [3.71, 9.97, 24.542], [7.209, 9.972, 24.549], [7.212, 1.913, 24.6], [3.711, 4.72, 24.547], [9.087, 4.192, 19.129], [5.733, 2.164, 17.904], [8.958, 0.638, 19.243], [8.951, 4.767, 22.593], [0.236, 3.169, 16.624], [8.96, 7.488, 22.785], [8.96, 0.766, 24.172], [5.459, 10.015, 22.588], [3.042, 2.999, 16.098], [3.288, 5.984, 20.255], [5.406, 2.523, 19.956], [0.14, 8.558, 20.968], [1.961, 6.014, 24.174], [1.802, 8.828, 16.123], [1.069, 0.637, 17.18], [8.95, 10.015, 22.587], [8.213, 2.467, 17.662], [7.209, 4.722, 24.555], [5.46, 4.766, 22.592], [5.462, 0.765, 24.173], [5.356, 7.087, 18.787], [5.476, 6.05, 20.556], [3.814, 8.458, 21.016], [3.711, 1.911, 24.599], [0.212, 3.351, 23.073], [1.955, 4.358, 20.337], [1.979, 7.736, 20.295], [1.958, 4.762, 22.591], [7.338, 5.98, 20.945], [3.713, 8.6, 23.07], [1.962, 2.236, 22.782], [5.461, 7.488, 22.788], [1.958, 10.011, 22.586], [5.855, 8.444, 17.229], [9.234, 5.596, 20.536], [0.209, 9.97, 24.539], [0.212, 7.163, 24.599], [4.141, 0.892, 20.626], [6.071, 0.009, 16.5], [0.211, 8.6, 23.069], [9.671, 8.316, 15.649], [7.211, 3.356, 23.076], [5.322, 9.755, 20.375], [7.212, 7.164, 24.602], [3.712, 3.351, 23.073], [8.911, 7.22, 19.271], [8.98, 9.197, 19.945], [0.213, 1.911, 24.598], [8.96, 6.017, 24.176], [5.463, 2.238, 22.787], [6.516, 0.738, 19.669], [9.166, 2.278, 20.376], [5.462, 6.016, 24.177], [8.961, 2.239, 22.785], [0.21, 4.721, 24.544], [9.855, 5.852, 17.165], [3.694, 5.895, 17.992], [3.584, 3.288, 20.996], [1.961, 7.485, 22.784], [0.084, 1.127, 21.209], [7.21, 8.605, 23.073], [5.297, 4.484, 19.419], [6.056, 4.754, 15.152], [1.565, 2.38, 19.435], [10.124, 9.039, 17.977], [2.555, 7.658, 18.388], [7.154, 8.861, 20.922], [0.812, 0.071, 14.438], [5.033, 5.287, 16.665], [3.442, 0.412, 14.981], [0.05, 3.736, 21.035], [4.559, 9.512, 18.474], [8.768, 0.402, 16.321], [1.914, 2.535, 17.431], [7.255, 2.909, 20.929], [7.304, 0.806, 17.825], [3.334, 1.189, 17.788], [7.298, 7.192, 16.55], [4.654, 1.61, 16.119], [2.7, 7.537, 15.16], [10.339, 10.054, 16.08], [2.389, 4.369, 18.318], [4.429, 8.07, 15.806], [5.619, 2.88, 14.975], [7.511, 9.255, 18.214], [1.523, 7.116, 13.704], [9.157, 4.019, 17.089], [9.023, 7.512, 17.263]]}, "structure_after_r2SCAN": {"cell_angstrom": [10.5, 10.5, 30.0], "elements": "O Si O O O O O O O O O O O Si Si Si O O Si Si O O O O Si Si O Si Si O Si O Si O O O O Si O Si Si O O O Si O O O O O Si O O O O O O O Si O Si O Si O O Si Si Si Si O O O Hf O O Hf Hf O O O O O O O O O O O O Hf O O O Hf O Hf O O O O O O Hf O Hf O O Hf Hf Hf O O Hf O O O Hf Hf O O O O Hf O Hf Hf O Hf O Hf O Hf O O Hf Hf O O O Hf O O O Hf O Zr O O O O O O O O O O Nb O Nb O O Zr Nb Nb O O O O O Nb Nb", "tags": "011001110001000011001101111100011001001110000010100101100001111000110011111211222221112122211112112122211122112122221122112121221122211222111212111111111111111111111111111", "positions_angstrom": [[9.02, 7.674, 6.28], [8.035, 7.945, 12.25], [3.247, 7.556, 10.962], [6.569, 7.898, 8.89], [5.704, 0.952, 7.931], [2.658, 9.225, 13.013], [7.336, 6.516, 12.538], [2.598, 1.738, 9.961], [7.184, 9.766, 6.342], [5.627, 4.313, 5.714], [6.888, 3.154, 7.598], [1.274, 3.157, 11.742], [9.786, 10.264, 6.239], [10.114, 6.482, 6.618], [3.222, 9.884, 6.56], [6.782, 3.162, 5.97], [9.507, 7.877, 12.904], [7.741, 4.285, 15.51], [4.653, 4.762, 6.979], [9.652, 3.538, 6.254], [5.628, 6.048, 10.584], [0.686, 7.461, 10.881], [3.261, 10.345, 8.112], [5.862, 2.659, 9.961], [6.047, 5.621, 12.089], [2.019, 6.841, 10.153], [2.152, 9.812, 10.398], [0.243, 6.982, 12.387], [9.175, 4.836, 8.876], [6.327, 1.685, 5.48], [5.993, 0.391, 6.407], [6.978, 10.19, 10.197], [3.19, 9.103, 11.447], [0.166, 2.249, 6.113], [3.303, 5.57, 6.555], [-0.08, 5.396, 12.328], [5.41, 5.811, 7.945], [2.508, 6.942, 6.972], [4.687, 9.711, 11.424], [5.613, 2.728, 11.555], [7.673, 8.894, 9.519], [2.224, 7.022, 8.564], [3.272, 8.268, 6.479], [9.987, 6.098, 8.21], [8.67, 9.215, 6.77], [1.891, 0.118, 5.938], [8.377, 8.036, 10.675], [4.352, 3.371, 7.816], [6.116, 1.285, 12.142], [10.084, 5.055, 5.807], [0.534, 0.724, 6.642], [9.883, 4.239, 10.178], [1.067, 7.062, 6.26], [2.545, 1.183, 12.657], [6.449, 4.011, 12.116], [8.748, 9.251, 8.392], [8.274, 3.358, 5.398], [9.363, 3.619, 7.837], [5.638, 2.512, 8.404], [4.03, 3.033, 11.742], [6.206, 10.243, 11.628], [5.034, 5.776, 13.33], [0.615, 4.499, 11.175], [4.597, 10.316, 5.84], [0.81, 0.624, 8.271], [6.348, 6.304, 9.145], [2.61, 2.291, 11.502], [2.18, 0.121, 13.806], [2.168, 0.381, 9.161], [7.698, 5.417, 9.14], [7.06, 9.224, 12.609], [1.876, 5.252, 10.448], [2.452, 9.816, 17.38], [1.696, 9.901, 19.234], [2.317, 6.068, 15.931], [1.691, 0.793, 23.825], [1.671, 0.967, 20.45], [0.519, 6.166, 19.986], [3.44, 7.192, 24.256], [3.44, 9.999, 24.197], [6.939, 10.001, 24.205], [6.942, 1.942, 24.255], [3.44, 4.75, 24.202], [8.853, 4.464, 18.811], [5.661, 2.303, 17.499], [8.613, 0.598, 19.005], [8.68, 4.796, 22.249], [0.004, 3.226, 16.356], [8.689, 7.518, 22.441], [8.689, 0.796, 23.827], [5.189, 10.044, 22.243], [2.809, 2.983, 15.734], [3.042, 6.063, 19.898], [5.13, 2.579, 19.615], [-0.095, 8.624, 20.636], [1.69, 6.044, 23.829], [1.462, 8.782, 15.797], [0.91, 0.709, 16.869], [8.679, 10.045, 22.243], [8.185, 2.537, 17.765], [6.938, 4.752, 24.21], [5.189, 4.796, 22.248], [5.191, 0.795, 23.828], [5.138, 7.144, 18.472], [5.242, 6.099, 20.246], [3.544, 8.513, 20.674], [3.44, 1.94, 24.255], [-0.059, 3.381, 22.729], [1.702, 4.419, 20.017], [1.739, 7.817, 19.9], [1.688, 4.792, 22.246], [7.094, 6.11, 20.662], [3.442, 8.63, 22.726], [1.691, 2.266, 22.437], [5.19, 7.517, 22.443], [1.688, 10.041, 22.242], [5.653, 8.498, 16.941], [9.012, 5.733, 20.28], [-0.062, 10.0, 24.194], [-0.059, 7.192, 24.255], [3.845, 0.96, 20.334], [5.902, 0.069, 16.201], [-0.059, 8.629, 22.725], [9.233, 8.522, 15.33], [6.94, 3.386, 22.732], [5.021, 9.841, 20.059], [6.942, 7.194, 24.257], [3.441, 3.381, 22.729], [8.694, 7.305, 18.948], [8.69, 9.235, 19.708], [-0.058, 1.941, 24.254], [8.689, 6.046, 23.832], [5.193, 2.268, 22.443], [6.178, 0.796, 19.291], [8.886, 2.416, 19.875], [5.191, 6.045, 23.833], [8.69, 2.269, 22.441], [-0.061, 4.75, 24.2], [9.619, 5.953, 16.742], [3.481, 5.956, 17.695], [3.35, 3.386, 20.656], [1.69, 7.515, 22.439], [-0.226, 1.195, 20.784], [6.94, 8.635, 22.729], [5.07, 4.538, 19.101], [5.82, 4.714, 14.918], [1.283, 2.461, 19.125], [9.906, 9.133, 17.622], [2.357, 7.736, 18.011], [6.858, 8.923, 20.591], [0.601, 0.147, 14.196], [4.803, 5.219, 16.415], [3.153, 0.237, 15.105], [-0.224, 3.808, 20.692], [4.343, 9.574, 18.133], [8.574, 0.652, 16.059], [1.72, 2.605, 17.13], [6.994, 2.958, 20.549], [7.148, 0.879, 17.527], [3.178, 1.341, 17.607], [7.051, 7.166, 16.289], [4.476, 1.668, 15.903], [2.488, 7.517, 14.924], [10.082, 10.155, 15.83], [2.206, 4.398, 18.006], [4.19, 8.07, 15.602], [5.333, 2.866, 14.605], [7.322, 9.292, 17.878], [1.479, 7.02, 13.409], [8.972, 4.119, 16.846], [8.765, 7.607, 16.949]]}, "run_times": ["melt and quench of 2 cells with the learned potential PET-MAD, 64 runs (171 atoms): 4,089 to 6,558 s each on 4 vCPUs (AMD EPYC).", "r²SCAN relaxation, 128 runs (171 atoms): 105 to 1,025 s each on 16 vCPUs (AMD EPYC, Intel Xeon).", "HSE06 single point, 4 runs (171 atoms): 503 to 756 s each on 16 vCPUs (AMD EPYC)."]}